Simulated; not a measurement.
{"formula": "Rh2PdZn4", "space_group": "I4/mmm", "property": "orbital make-up of the electronic states", "method": {"name": "r²SCAN, with Löwdin's projections of the states", "program": "our DFT code", "known_error": "In our tests on 61 crystals, our DFT code and VASP agreed within 0.05 eV on a centre and 1 point on a share nine times in ten, but another choice of orbitals often changes a share by 10 to 60% of itself, and typically moves a centre by 0.1 eV, or by 0.3 for an early metal's d and 0.7 for a metal's p."}, "notes": ["Our DFT code projects the states on free atoms' orbitals, made orthogonal by Löwdin's method, and our own script averages over energy, so counts and shares are approximate.", "A shell's centre is the mean energy of the middle 80% of its filled states, over all its element's atoms, and its marks are the means around their 10% and 90% points. Its count includes its share of the bonds, so a formally empty shell has one too.", "In our tests against measurement (in arXiv:1505.05245 and arXiv:2007.11150), r²SCAN put the d states of Zn and Cd 1.6 to 3.2 eV too high.", "Energies are from the Fermi level, and states are counted down to −12 eV, or −17 for Zn 3d. A shell may have gaps between its marks, so its centre is a mean and needn't be a level. Weight in a distant band can pull a mark far out, and the centre too.", "Densities of states are of both spins, and are converged to about 5%, except beside narrow peaks and in dips. Those at the Fermi level are averaged over about 0.1 eV, so beside a steep edge they take in its tail."], "caution": "Some of these results are doubtful; see the notes after them.", "values": {"filled_shells": {"Rh 4d": {"electrons_per_atom": 8.8, "centre_eV": -2.16, "lower_mark_eV": -4.8, "upper_mark_eV": -1.0}, "Pd 4d": {"electrons_per_atom": 9.6, "centre_eV": -3.38, "lower_mark_eV": -5.6, "upper_mark_eV": -1.6}, "Zn 3d": {"electrons_per_atom": 10.0, "centre_eV": -7.07, "lower_mark_eV": -7.5, "upper_mark_eV": -6.3}}, "states_at_the_fermi_level_per_eV_per_atom": 0.15, "mean_states_per_eV_per_atom_in_ranges_from_the_fermi_level": {"−1.5 to 0 eV": 0.73, "−0.3 to 0 eV": 0.17, "0 to 0.3 eV": 0.15, "0 to 1.5 eV": 0.29}, "shares_at_the_fermi_level_percent": {"Rh 4d": 44, "Pd 4d": 4, "Zn 3d": 3, "the rest": 49}, "states_at_the_fermi_level_per_eV_per_atom_of_its_element": {"Rh 4d": 0.23, "Pd 4d": 0.04, "Zn 3d": 0.007}}, "structure": {"cell": {"a": 5.895, "c": 5.985}, "sites": [["Rh", "4c", 0, 0.5, 0], ["Pd", "2a", 0, 0, 0], ["Zn", "8f", 0.25, 0.25, 0.25]], "relaxed_in": "r²SCAN", "starting_structure": "a calculated one from the Alexandria database"}, "ground_state": {"method": "r²SCAN", "program": "our DFT code", "energy_above_hull_meV_per_atom": 32, "magnetic_order": "none"}, "notes_on_the_results": {"notes": ["Within 1.5 eV of the Fermi level the density of states, per eV and atom and averaged over about 0.1 eV, is highest (1.79) at the lower end of that range. Within 1.5 eV of the Fermi level it is lowest (0.14) at +0.10 eV.", "The rest of the states lies in shells that aren't named, such as most elements' outer s, or in no orbital, as between the atoms. At the Fermi level it is so large that the named shells are a poor description. Most metals' empty p shells aren't projected on, so their neighbours' counts and shares take in part of that weight."]}, "run_times": {"this_property": ["Our DFT code, r²SCAN single point with density of states (7 atoms, 9×9×9 k-mesh, 16×16×16 k-mesh for the density of states): 16 s on 16 vCPUs (AMD EPYC)."]}}